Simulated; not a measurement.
{"formula": "Na2MnGeF6", "space_group": "R3", "property": "magnetic ground state among collinear orders", "method": {"name": "r²SCAN+U (U = 1.7 eV on Mn)", "program": "dft", "known_error": "On oxides and halides with a U in our tests, it told rightly whether a magnet has a net moment or is an antiferromagnet in 158 of 184, missed measured ordered moments by 0.3 μB on average, and gave an order to 10 of 11 that really have none. Its competing phases and elements may have used any of our builds. Put on one zero, their energies agreed within 0.13 meV per atom in nine of ten, but about one magnetic run in fifty ended in another state."}, "notes": ["The moments are spins alone, and a site's is that within a sphere whose radius is about 0.4 of its atom's shortest bond.", "In our tests on five chlorides and bromides, the gap in r²SCAN with a U was up to 1.5 eV too narrow. We have tested no fluoride, whose gap may be several eV too narrow."], "caution": "Some of these results are doubtful; see the notes after them.", "values": {"magnetic_order": "ferromagnetic", "kind_of_order_is_decided_in_this_method": false, "net_moment_μB_per_formula_unit": 5.0, "magnetisation_T": 0.43, "site_moments_μB": {"Mn": 4.26}, "list_of_orders": [{"order": "spins opposed in 2/3 of the Mn–Mn pairs at 5.73 Å and 1/3 at 5.81 Å", "energy_meV_per_magnetic_atom": -0.3}, {"order": "spins opposed in none of the Mn–Mn pairs at 5.73 Å and all at 5.81 Å", "energy_meV_per_magnetic_atom": -0.1}, {"order": "parallel spins", "energy_meV_per_magnetic_atom": 0}, {"order": "spins opposed in 2/3 of the Mn–Mn pairs at 5.73 Å and 2/3 at 5.81 Å", "energy_meV_per_magnetic_atom": 0.2}]}, "structure": {"cell": {"a": 5.734, "c": 14.333}, "sites": [["Na", "3a", 0, 0, 0], ["Na", "3a", 0, 0, 0.5012], ["Mn", "3a", 0, 0, 0.716], ["Ge", "3a", 0, 0, 0.2179], ["F", "9b", 0.0661, 0.7073, 0.7877], ["F", "9b", 0.0549, 0.3871, 0.2858]], "relaxed_in": "r²SCAN+U (U = 1.7 eV on Mn)", "starting_structure": "a calculated one from the Alexandria database"}, "ground_state": {"method": "r²SCAN+U", "program": "dft", "energy_above_hull_meV_per_atom": 143}, "notes_on_the_results": {"notes": ["By their coarse meshes of k-points, the list's energies can be several meV off.", "The lowest orders that were compared lie within 1 meV per magnetic atom of each other, so in this method the crystal would order only below about 10 K, if at all, unless other pairs of spins couple more strongly.", "The magnetic order is undecided, since the lowest states are too close to rank with confidence. One of them has opposed spins and no net moment, and the values are for another.", "No state is clearly lower than this one, of those found from four collinear starts. The list's distances and energies, per Mn, are from rougher runs with fewer k-points, on the structure relaxed from parallel spins. With the full k-points, and relaxed only where that promised a gain, the best other state lies 0.3 meV per Mn lower. That is so slight that parallel spins are shown by convention. The gap depends on the order: in r²SCAN+U and on the same k-points, another state, with opposed spins and no net moment, has a gap that is 0.43 eV wider."]}}